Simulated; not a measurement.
{"formula": "Sr2Pb2DyCu3O8", "space_group": "P4/mmm", "property": "electric field gradients and quadrupole couplings", "method": {"name": "r²SCAN+U (U = 3 eV on Cu)", "program": "our DFT code", "known_error": "In our tests on 74 crystals, none a known magnet or with a U, 83 quadrupole couplings lay typically 10% from the measured ones, but small ones can be far off, and in four salts with nearly degenerate d orbitals Fe's Mössbauer splittings were mostly 1.6 to 3 times too large."}, "notes": ["The gradients are for atoms at rest. Vzz is the tensor's principal value of largest size. A coupling is the size of eQVzz/h, for the isotope's tabulated quadrupole moment Q (Stone, IAEA, INDC(NDS)-0833, 2021). A site's number counts its element's sites in the structure's order.", "Spin–orbit coupling is left out, which can move the gradients at and beside Pb. In our tests it moved some heavy elements' by next to nothing, and Bi's in Bi₂Se₃ by over half.", "We haven't compared a gradient at Pb with measurement, so the known error doesn't cover it.", "The gradients are those of the magnetic state, whose order, uneven filling of the orbitals or slight distortion can give a site a gradient or an asymmetry that the structure's symmetry forbids. Where it makes a site's atoms differ, the largest is given. An NQR line leaves out the hyperfine field of that order, which would split it.", "Any hyperfine field from the 4f moments of Dy is left out.", "The remaining notes are on the crystal's structure and ground state.", "Dy is calculated as trivalent, with its 4f electrons held in the core, so their moment and levels are left out. Its PAW file is pslibrary's, regenerated with an added f projector that was set by agreement with VASP.", "VASP's runs for spin–orbit coupling didn't start from the ground state's filling of the orbitals, and with a U they may have ended in others.", "In our tests on ten oxides and oxychlorides of divalent Cu, the gap in r²SCAN with a U missed measured ones by 0.4 eV on average, and was from 1.0 too narrow to 0.4 too wide.", "The ground state's values with spin–orbit coupling are our DFT code's without it, plus the changes that VASP finds in r²SCAN+U, since our DFT code can't add it with our PAW files that hold 4f electrons in the core.", "r²SCAN+U can choose the wrong magnetic order, or give one to a crystal that really has none.", "Where Cu is beyond divalent, the gap and the moments can be false: r²SCAN with a U gave both to LaCuO₃, whose films are paramagnetic metals (Wang et al., arXiv:2504.07369, 2025)."], "caution": "The crystal's structure or ground state is in some doubt; see the notes after the results.", "structure": {"cell": {"a": 3.806, "c": 15.803}, "sites": [["Sr", "2g", 0, 0, 0.2194], ["Pb", "2h", 0.5, 0.5, 0.3861], ["Dy", "1a", 0, 0, 0], ["Cu", "1b", 0, 0, 0.5], ["Cu", "2h", 0.5, 0.5, 0.1042], ["O", "2g", 0, 0, 0.3821], ["O", "2h", 0.5, 0.5, 0.2502], ["O", "4i", 0, 0.5, 0.0912]], "relaxed_in": "r²SCAN+U (U = 3 eV on Cu)", "starting_structure": "a calculated one from the Materials Project"}, "values": {"sites": {"Sr": {"Vzz_1e21_V_per_m2": -1.15, "asymmetry": 0.0, "isotope": "87Sr", "quadrupole_coupling_size_MHz": 8.51, "highest_NQR_line_MHz": 1.42}, "Pb": {"Vzz_1e21_V_per_m2": -62.6, "asymmetry": 0.0}, "Dy": {"Vzz_1e21_V_per_m2": null}, "Cu1": {"Vzz_1e21_V_per_m2": -12.6, "asymmetry": 0.0, "Vzz_axis": "along c (towards a neighbouring O)", "isotope": "63Cu", "quadrupole_coupling_size_MHz": 67.2, "highest_NQR_line_MHz": 33.6}, "Cu2": {"Vzz_1e21_V_per_m2": -9.31, "asymmetry": 0.0, "Vzz_axis": "along c", "isotope": "63Cu", "quadrupole_coupling_size_MHz": 49.5, "highest_NQR_line_MHz": 24.8}, "O1": {"Vzz_1e21_V_per_m2": 2.26, "asymmetry": 0.0, "isotope": "17O", "quadrupole_coupling_size_MHz": 1.4, "highest_NQR_line_MHz": 0.419}, "O2": {"Vzz_1e21_V_per_m2": 5.98, "asymmetry": 0.0, "isotope": "17O", "quadrupole_coupling_size_MHz": 3.7, "highest_NQR_line_MHz": 1.11}, "O3": {"Vzz_1e21_V_per_m2": 9.15, "asymmetry": 0.27, "isotope": "17O", "quadrupole_coupling_size_MHz": 5.66, "highest_NQR_line_MHz": 1.68}}}, "ground_state": {"method": "r²SCAN+U", "program": "our DFT code", "energy_above_hull_meV_per_atom": 13, "magnetic_order_without_4f_moments": "antiferromagnetic"}, "notes_on_the_results": {"notes": ["In 10²¹ V/m², Vzz comes out as −5.25 (asymmetry 0.00) at Dy. That isn't given as a value, since the 4f electrons are frozen as a round shell, which leaves out their own gradient.", "By Löwdin's projections, Cu1's d orbitals hold 9.69 electrons, and dxy + dx²−y² − (dxz + dyz)/2 − dz² is +0.25, with z along the axis of Vzz; Cu2's d orbitals hold 9.32 electrons, and dxy + dx²−y² − (dxz + dyz)/2 − dz² is −0.55, with z along the axis of Vzz. These counts move charge from anions to cations, so they compare only between sites with like neighbours, and to about 0.03 electron. A positive imbalance makes Vzz more positive, but uneven p orbitals, which aren't counted, often outweigh it.", "The remaining notes are on the crystal's structure and ground state.", "The electrons with a U may settle in several states, and this is the lowest that a search found in this cell."]}, "run_times": {"this_property": ["Our DFT code, r²SCAN+U single point with electric field gradients (32 atoms, 100 k-points, spin-polarised): 32 s on 16 vCPUs (AMD EPYC).", "Our DFT code, r²SCAN+U single point (32 atoms, 100 k-points, spin-polarised): 42 s on 16 vCPUs (AMD EPYC).", "Together these used 20 vCPU-minutes."]}}